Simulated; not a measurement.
{"formula": "CaTmCuSe2S", "space_group": "Cmcm", "property": "effective masses", "method": {"name": "r²SCAN without spin–orbit coupling or phonons, as the bare bands' conductivity masses, averaged over each edge's carriers at 300 K", "program": "Our DFT code and BoltzTraP2 26.3.1", "known_error": "We have no test with 4f electrons in the core, and in our tests against HSE06 with spin–orbit coupling, r²SCAN's mean masses were 8% off for the electrons of 12 semiconductors and 13% off for the holes of nine, which were mostly too light."}, "notes": ["A carrier's mass is the harmonic mean over directions.", "The distance to the next band is the least at one k-point, among the states within 0.1 eV of the edge.", "Real 4f levels, which are left out, can lie within the gap, and then take the place of a band edge.", "Coordinates of k are in the reciprocal axes of the conventional cell.", "The remaining notes are on the crystal's structure and ground state.", "Tm is calculated as trivalent, with its 4f electrons held in the core, so their moment and levels are left out. Its PAW file is pslibrary's, regenerated with an added f projector that was set by agreement with VASP.", "Tm's empty 4f level may really lie below the conduction band, and narrow the gap.", "r²SCAN puts Cu's and Ag's filled d levels too high, so such a compound's gap is typically 0.6 to 1.1 eV too narrow, and can close."], "values": {"electron_mass_mₑ": 0.61, "electron_masses_by_direction_mₑ": {"along a": 0.36, "along b": 0.88, "along c": 1.0}, "electron_density_of_states_mass_mₑ": 0.68, "effective_density_of_conduction_states_at_300_K_per_cm3": 1.4e+19, "conduction_bottom_at": "zone-boundary point k = (0, 1, 0)", "distance_to_the_next_conduction_band_eV": 0.42, "hole_mass_mₑ": 0.98, "hole_masses_by_direction_mₑ": {"along a": 0.74, "along c": 1.1, "along b": 1.3}, "hole_density_of_states_mass_mₑ": 1.3, "effective_density_of_valence_states_at_300_K_per_cm3": 3.6e+19, "valence_top_at": "Γ", "distance_to_the_next_valence_band_eV": 0.0}, "structure": {"cell": {"a": 3.926, "b": 12.983, "c": 10.146}, "sites": [["Ca", "4c", 0, 0.258, 0.25], ["Tm", "4a", 0, 0, 0], ["Cu", "4c", 0, 0.521, 0.25], ["Se", "8f", 0, 0.356, 0.5685], ["S", "4c", 0, 0.9206, 0.25]], "relaxed_in": "r²SCAN", "starting_structure": "a calculated one from the Open Quantum Materials Database"}, "ground_state": {"method": "r²SCAN", "program": "our DFT code", "energy_above_hull_meV_per_atom": 0, "magnetic_order_without_4f_moments": "none"}, "run_times": {"this_property": ["Our DFT code, r²SCAN single point with band energies, 2 runs (12 atoms, 48 k-points): 29 s (bands at 50 k-points) and 30 s (bands at 51 k-points) on 4 vCPUs (Intel Xeon).", "Our DFT code, r²SCAN single point with band energies, 4 runs (12 atoms, 48 k-points): from 21 s to 27 s (both of those: bands at 320 k-points) on 16 vCPUs (Intel Xeon), summing to 93 s.", "BoltzTraP2, band interpolation and Boltzmann transport (12 atoms, 6 bands, 449 irreducible k-points): 16 s on 4 vCPUs (AMD EPYC).", "Together these used 30 vCPU-minutes."]}}